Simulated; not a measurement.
{"formula": "La3LuSe6", "space_group": "Pnnm", "property": "the gap in a hybrid whose share of exact exchange follows the crystal's screening", "method": {"name": "a dielectric-dependent hybrid, starting from the crystal as relaxed in r²SCAN+rVV10", "program": "dft", "run_in": "DD-r²SCANH with spin–orbit coupling", "in_general": "DD-r²SCANH is r²SCAN with a share 1/ε∞ of exact exchange at every range. Elements beyond Ni bring spin–orbit coupling, except beside some lanthanides. Zero-point motion, narrowing wide gaps by up to 1 eV, is omitted. Allowing for both, over 39 solids (Riemelmoser et al., 2026, Nat. Commun. 17, 8323) its mean error was 0.1 eV for gaps under 4.5 eV and 0.4 above. HSE06 rivals it only below 2 eV. The DFT code gives the permittivity and the levels, and our own scripts find the band edges among them.", "caveats": ["This hybrid has no fitted number, but its authors chose r²SCAN as its base by agreement with measured band gaps, and this crystal may have been among those compared."]}, "values": {"band_gap_by_DD-r²SCANH_in_eV": 1.23, "excess_of_the_least_direct_gap_over_the_band_gap_by_DD-r²SCANH_in_eV": 0, "electronic_permittivity_by_r²SCAN": 7.82}, "structure": {"cell": {"a": 14.684, "b": 17.66, "c": 4.166}, "sites": [["La", "4g", 0.2483, 0.1003, 0], ["La", "4g", 0.3191, 0.8492, 0], ["La", "4g", 0.4512, 0.2817, 0], ["Lu", "2a", 0, 0, 0], ["Lu", "2c", 0, 0.5, 0], ["Se", "4g", 0.1039, 0.2458, 0], ["Se", "4g", 0.1248, 0.89, 0], ["Se", "4g", 0.1865, 0.71, 0], ["Se", "4g", 0.187, 0.4772, 0], ["Se", "4g", 0.4091, 0.5774, 0], ["Se", "4g", 0.4767, 0.1046, 0]], "relaxed_in": "r²SCAN+rVV10", "starting_structure": "a measured one from the Crystallography Open Database"}, "notes_on_the_results": {"notes": ["The DFT code calculated the crystal as relaxed in r²SCAN+rVV10, with no atom moved, in the dielectric-dependent hybrid DD-r²SCANH, which here is r²SCAN with 12.8% exact exchange at every range.", "That share is the inverse of the electronic permittivity, which by perturbation theory in r²SCAN is 7.82, the mean of the principal values 7.70, 7.73 and 8.01.", "Band gap in DD-r²SCANH, with spin–orbit coupling: 1.23 eV, direct, at Γ. Without the coupling the band gap is 1.31 eV. The change that the coupling makes was found on a coarser k-mesh."]}, "run_times": {"this_calculation": ["r²SCAN DFPT permittivity and Born charges with their ground state (40 atoms, 40 k-points, further k-points of its own for the field's response): 13 min on 16 vCPUs (AMD EPYC).", "r²SCAN-based global hybrid single point, 2 runs (40 atoms): 4.2 min (6 k-points) and 5.0 min (4 k-points) on 32 vCPUs.", "r²SCAN-based global hybrid single point with band energies, 2 runs (40 atoms, bands at 3 k-points): 8.7 min (4 k-points) and 12 min (6 k-points) on 32 vCPUs (Intel Xeon).", "r²SCAN+SOC single point with band energies (40 atoms, 12 k-points, with a search for the band edges over many further k-points): 3.3 min on 16 vCPUs (AMD EPYC).", "r²SCAN-based global hybrid+SOC single point (40 atoms, 4 k-points): 45 min on 32 vCPUs (AMD EPYC).", "Together these used 44 vCPU-hours."]}}